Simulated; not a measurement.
{"formula": "USiO4", "space_group": "I4_1/amd", "property": "phonon spectrum", "method": {"name": "harmonic phonons by finite displacements in r²SCAN+U", "program": "The DFT code for the forces and phonopy 4.13 for the interpolation, with our own scripts for the force constants and sums"}, "notes": ["The force constants are from frozen waves at 5 distinct wavevectors, on a superlattice that is at least 11 Å across.", "Its magnetic state has less symmetry than its space group, as has any distortion that comes with it, which can split modes, and where it makes two kinds of one named point, the softer is listed.", "The LO–TO splitting is from Born charges and ε∞ found by perturbation theory with PBEsol+U, on the crystal as relaxed in PBEsol+U, with a U of 4 eV on uranium, so the longitudinal modes and the highest frequency are less sure than the rest.", "The optical frequencies at Γ are without the shift of the longitudinal modes.", "The zone's boundary is listed only where a wave doubles the cell.", "The dispersion's lines are in the reciprocal axes of the conventional cell, and run from Γ up to the wave that doubles the primitive cell. A point with * is interpolated, which is least sure for the lowest branches, and can make a real mode imaginary. At ζ = 0 the longitudinal modes have their shift for that direction. The moments make some equivalent directions unlike. Each line is only one of those, and its indices don't say which.", "A negative frequency is an imaginary one.", "Wavevectors q are in the reciprocal axes of the conventional cell.", "The vibrations are calculated without spin–orbit coupling, which can shift them with such heavy atoms.", "The remaining notes are on the crystal's structure and ground state.", "The ground state's moments on uranium are the spins alone, without the orbital moments that spin–orbit coupling brings. The real moments on uranium, and their order, may be quite different, or they may vanish.", "In our tests on UO₂, CeO₂ and CeF₃, the gap in r²SCAN+U was about 1 to 3 eV too narrow (against the measured gaps in Chen and Kaltsoyannis, J. Phys. Chem. C 126, 11426, 2022; Lukens et al., Chemical Science, 2023; and Itoh et al., Journal of Luminescence, 2009).", "With spin–orbit coupling a gap in r²SCAN+U is usually too narrow, so it needn't be nearer the real one than the gap without.", "r²SCAN+U can choose the wrong magnetic order, or give one to a crystal that really has none."], "caution": "Some of these results are doubtful; see the notes after them.", "structure": {"origin_choice": 2, "cell": {"a": 6.989, "c": 6.286}, "sites": [["U", "4a", 0, 0.75, 0.125], ["Si", "4b", 0, 0.25, 0.375], ["O", "16h", 0, 0.0698, 0.209]], "relaxed_in": "r²SCAN+U (U = 1 eV on uranium)", "starting_structure": "a measured one from the Crystallography Open Database"}, "values": {"has_imaginary_modes": null, "most_imaginary_frequency_cm-1": null, "most_imaginary_at": null, "highest_frequency_cm-1": null, "optical_frequencies_at_gamma_cm-1": null, "highest_longitudinal_frequency_at_gamma_cm-1": null, "frequencies_at_zone_boundary_cm-1": null, "dispersion_cm-1": null, "density_of_states": null, "mean_frequency_cm-1": null, "zero_point_energy_meV_per_atom": null, "vibrational_entropy_J_per_K_mol_atoms": null, "isochoric_heat_capacity_J_per_K_mol_atoms": null}, "ground_state": {"method": "r²SCAN+U", "program": "dft", "energy_above_hull_meV_per_atom": 0, "magnetic_order": "antiferromagnetic"}, "notes_on_the_results": {"notes": ["Harmonic force constants are symmetric, but those from this crystal's frozen waves depart from that by up to 0.47 eV/Å², where under 0.01 is usual. So the waves' forces are unsound, perhaps because the electrons didn't keep one state as the atoms moved, and they don't show whether the crystal would distort. None of the spectrum's numbers counts as a value.", "There are imaginary modes at 2 of the 5 wavevectors that were calculated. The lowest calculated mode is 157i cm⁻¹ at the zone-boundary point q = (0, 0, 1). It has 67% of its kinetic energy on O, 19% on U and 14% on Si, and moves the atoms mostly perpendicular to c. O moves furthest.", "The sums over the modes don't count as values, since they need every mode to be real. With every imaginary mode, which is 0.7% of all, taken as a real one of the same size, the sums over the zone give a mean frequency of 420 cm⁻¹, a zero-point energy of 78.2 meV per atom, and at 298 K an entropy of 18.6 and a heat capacity of 17.6 J/(K·mol of atoms). The lowest gap in the spectrum runs from 382 to 409 cm⁻¹.", "The forces are those of its calculated antiferromagnetic order at 0 K.", "Its d or f orbitals are ordered, and how its modes split depends on which of their states the search found."], "on_the_method": {"known_error": "This calculation's forces are unsound, so the errors that the method had in our tests don't apply to it."}}, "run_times": {"this_property": ["r²SCAN+U single point, 92 runs (spin-polarised): from 82 s (12 atoms, 6×6×6 k-mesh) to 17 min (24 atoms, 108 k-points) on 16 vCPUs (AMD EPYC), summing to 12 h.", "PBEsol+U single point, 4 runs (12 atoms, spin-polarised): from 15 s (32 k-points, light settings) to 39 s (4×4×4 k-mesh) on 4 vCPUs (AMD EPYC), summing to 1.7 min.", "PBEsol+U single point (12 atoms, 4×4×4 k-mesh, spin-polarised): 42 s on 16 vCPUs (AMD EPYC).", "PBEsol+U search for the lowest filling of the orbitals, 2 runs (12 atoms, spin-polarised, light settings): 11 s (16 k-points) and 80 s (3×3×3 k-mesh) on 4 vCPUs (AMD EPYC).", "PBEsol+U relaxation, 2 runs (12 atoms, spin-polarised): 61 s (256 k-points, 2 steps) and 81 s (4×4×4 k-mesh, 11 steps) on 16 vCPUs (AMD EPYC).", "PBEsol+U single point with band energies, 4 runs (12 atoms, 256 k-points, spin-polarised): from 31 s (bands at 51 k-points) to 41 s (bands at 88 k-points) on 16 vCPUs (AMD EPYC), summing to 2.5 min.", "PBEsol+U DFPT permittivity and Born charges with their ground state (12 atoms, 4×4×4 k-mesh, spin-polarised): 2.5 min on 16 vCPUs (AMD EPYC).", "phonopy, phonon spectrum and thermal properties from given force constants (12 atoms): 7 s on 4 vCPUs (Intel Xeon).", "phonopy, phonon density of states from given force constants (12 atoms): 3 s on 4 vCPUs (Intel Xeon).", "phonopy, phonon dispersion from given force constants (12 atoms): 1 s on 4 vCPUs (Intel Xeon).", "Together these used 196 vCPU-hours."]}}